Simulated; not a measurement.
{"formula": "Np2Rh2In", "space_group": "P4/mbm", "property": "electric field gradients and quadrupole couplings", "method": {"name": "r²SCAN", "program": "dft", "known_error": "In our tests on 74 crystals, none a known magnet or with a U, 83 quadrupole couplings lay typically 10% from the measured ones, but small ones can be far off, and in four salts with nearly degenerate d orbitals Fe's Mössbauer splittings were mostly 1.6 to 3 times too large."}, "notes": ["The gradients are for atoms at rest. Vzz is the tensor's principal value of largest size. A coupling is the size of eQVzz/h, for the isotope's tabulated quadrupole moment Q (Stone, IAEA, INDC(NDS)-0833, 2021).", "Spin–orbit coupling is left out, which can move the gradients at and beside Np and In. In our tests it moved some heavy elements' by next to nothing, and Bi's in Bi₂Se₃ by over half.", "The remaining notes are on the crystal's structure and ground state.", "A partly filled 5f shell has several states in r²SCAN, and a calculation can end in one that is up to 0.1 eV per atom above the lowest, with another gap and another ranking of the magnetic orders. In our tests, r²SCAN's volumes for metals with moments on uranium, plutonium or americium ran from 6% too small to 15% too large.", "The ground state's moments on neptunium are the spins alone, without the orbital moments that spin–orbit coupling brings. The real moments on neptunium, and their order, may be quite different, and in many such metals they vanish.", "DFT can miss strong correlation in the 5f bands of neptunium, so the real states at the Fermi level may be quite different.", "r²SCAN can give a metal moments that are too large, or that the real one lacks, and can choose the wrong order."], "caution": "Some of these results are doubtful; see the notes after them.", "values": {"sites": {"Np": {"Vzz_1e21_V_per_m2": null}, "Rh": {"Vzz_1e21_V_per_m2": 8.8, "asymmetry": 0.81}, "In": {"Vzz_1e21_V_per_m2": 10.9, "asymmetry": 0.0, "Vzz_axis": "along c", "isotope": "115In", "quadrupole_coupling_size_MHz": 203, "highest_NQR_line_MHz": 33.9}}}, "structure": {"cell": {"a": 7.533, "c": 3.774}, "sites": [["Np", "4g", 0.167, 0.667, 0], ["Rh", "4h", 0.3627, 0.8627, 0.5], ["In", "2b", 0, 0, 0.5]], "relaxed_in": "r²SCAN", "starting_structure": "a calculated one from the Materials Project"}, "ground_state": {"method": "r²SCAN", "program": "dft", "energy_above_hull_meV_per_atom": 0, "magnetic_order": "antiferromagnetic"}, "notes_on_the_results": {"notes": ["In 10²¹ V/m², Vzz comes out as +16.7 (asymmetry 0.95) at Np. That isn't given as a value, since the f shell may be partly filled, and this calculation can't be relied on for which of its orbitals are filled.", "By Löwdin's projections, In's p orbital along the axis of Vzz holds 0.64 electrons, and the two across it 0.71 each on average. These counts move charge from anions to cations, so they compare only between sites with like neighbours, and to about 0.03 electron. In our tests an imbalance of under 0.2 electron followed the gradient poorly.", "At Rh, a coarser mesh of k-points may change the gradient by up to a quarter, or by 0.04 × 10²¹ V/m² where it is small.", "The gradients are those of the magnetic state, whose order, uneven filling of the orbitals or slight distortion can give a site a gradient or an asymmetry that the structure's symmetry forbids. Where it makes a site's atoms differ, the largest is given. Vzz runs from +3.3 to +10.9 at In. An NQR line leaves out the hyperfine field of that order, which would split it.", "Where the asymmetry is near 1, Vzz's sign and axis say little.", "The remaining notes are on the crystal's structure and ground state.", "In its magnetic order, a distortion shifts atoms by up to 0.07 Å, which is averaged out in the structure that is given."]}, "run_times": {"this_property": ["r²SCAN single point with electric field gradients, 2 runs (20 atoms, spin-polarised): 1.7 min (256 k-points) and 2.8 min (500 k-points) on 16 vCPUs (AMD EPYC).", "r²SCAN single point (20 atoms, 256 k-points, spin-polarised): 1.9 min on 16 vCPUs (AMD EPYC).", "Together these used 1.7 vCPU-hours."]}}